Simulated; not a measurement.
{"formula": "GaN", "space_group": "P6_3mc", "property": "relaxed structure and ground state", "method": {"name": "vdW-DF3-opt2", "program": "VASP 6.6.1", "in_general": "The crystal is relaxed with density functional theory in VASP, a plane-wave PAW code, using vdW-DF3-opt2, a nonlocal van der Waals functional, with spin. DFT starts from a learned potential's guess (PET-MAD or PET-OMat) where that lies near the starting structure, and from the starting structure too where the guess goes far. A few collinear magnetic orders are tried wherever a moment survives, and the relaxation keeps the starting symmetry unless such an order lowers it. All this is at 0 K, for perfectly ordered crystals, without zero-point energy, spin–orbit coupling or a Hubbard U. VASP gives the energies, forces and stresses, and our own optimiser moves the atoms and the cell, with the stress corrected for the finite cutoff."}, "values": {"volume_Å3_per_atom": 11.58, "density_g_per_cm3": 6.0, "formation_energy_eV_per_atom": -0.59, "band_gap_eV": 1.79, "least_direct_gap_eV": 1.79, "magnetic_order": "none"}, "structure": {"cell": {"a": 3.201, "c": 5.22}, "sites": [["Ga", "2b", "1/3", "2/3", 0], ["N", "2b", "1/3", "2/3", 0.3763]], "relaxed_in": "vdW-DF3-opt2", "starting_structure": "a calculated one from the Materials Project", "before_relaxation": {"space_group": "P6_3mc", "cell": {"a": 3.189, "c": 5.192}, "sites": [["Ga", "2b", "1/3", "2/3", 0], ["N", "2b", "1/3", "2/3", 0.3768]]}}, "notes_on_the_results": {"notes": ["Relaxed GaN: space group P6_3mc, 4 atoms in the primitive cell, 11.58 Å³ per atom, 6.00 g/cm³", "Neighbours: Ga has 4 N at 1.96 Å [GaN₄ tetrahedron]. N has 4 Ga at 1.96 Å. The shortest Ga–Ga distance is 3.20 Å.", "Formation energy: −0.590 eV per atom, from α-Ga (space group Cmce) and N₂ molecules.", "Magnetism: no moments survive from a start with parallel spins.", "Band gap (vdW-DF3-opt2): 1.79 eV, direct, at Γ."]}, "run_times": {"this_calculation": ["VASP, vdW-DF3-opt2 single point, 2 runs (4 atoms): 17 s (486 k-points) and 34 s (144 k-points, spin-polarised, light settings) on 16 vCPUs.", "The learned potential PET-OMat, finite-difference Hessian to precondition DFT's relaxation (4 atoms): 5 s on 4 vCPUs (Intel Xeon).", "VASP, vdW-DF3-opt2 relaxation (4 atoms, 144 k-points, 3 steps): 29 s on 16 vCPUs (Intel Xeon).", "VASP, vdW-DF3-opt2 single point with band energies (4 atoms, 245 k-points, bands at 128 k-points): 23 s on 16 vCPUs (AMD EPYC).", "Together these used 28 vCPU-minutes."]}}